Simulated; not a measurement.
{"formula": "GeP", "space_group": "Cmc2_1", "property": "electric field gradients and quadrupole couplings", "method": {"name": "r²SCAN+rVV10", "program": "dft", "known_error": "In our tests on 74 crystals, 83 quadrupole couplings of various elements lay typically 10% from the measured ones, and within 25% four times in five, though small ones can be far off."}, "notes": ["The gradients are for atoms at rest. Vzz is the tensor's principal value of largest size. A coupling is the size of eQVzz/h, for the isotope's tabulated quadrupole moment Q (Stone, IAEA, INDC(NDS)-0833, 2021). A site's number counts its element's sites in the structure's order."], "caution": "The crystal's structure or ground state is in some doubt; see the notes after the results.", "structure": {"cell": {"a": 3.617, "b": 21.302, "c": 13.703}, "sites": [["Ge", "4a", 0, 0.0598, 0], ["Ge", "4a", 0, 0.1712, 0.043], ["Ge", "4a", 0, 0.2016, 0.6181], ["Ge", "4a", 0, 0.2044, 0.4392], ["Ge", "4a", 0, 0.4325, 0.9241], ["Ge", "4a", 0, 0.4353, 0.1033], ["P", "4a", 0, 0.0002, 0.6464], ["P", "4a", 0, 0.1138, 0.3431], ["P", "4a", 0, 0.2311, 0.8967], ["P", "4a", 0, 0.3094, 0.6483], ["P", "4a", 0, 0.3447, 0.1993], ["P", "4a", 0, 0.4597, 0.3945]], "relaxed_in": "r²SCAN+rVV10", "starting_structure": "a guess, made by putting other elements into another crystal's structure, and relaxing or resizing it with learned potentials"}, "values": {"sites": {"Ge1": {"Vzz_1e21_V_per_m2": -3.03, "asymmetry": 0.39, "Vzz_axis": "towards a neighbouring Ge", "isotope": "73Ge", "quadrupole_coupling_size_MHz": 14.3, "highest_NQR_line_MHz": 2.36}, "Ge2": {"Vzz_1e21_V_per_m2": -3.05, "asymmetry": 0.37, "Vzz_axis": "towards a neighbouring Ge", "isotope": "73Ge", "quadrupole_coupling_size_MHz": 14.5, "highest_NQR_line_MHz": 2.38}, "Ge3": {"Vzz_1e21_V_per_m2": -2.4, "asymmetry": 0.2, "Vzz_axis": "at 77° to its shortest bond (to P)", "isotope": "73Ge", "quadrupole_coupling_size_MHz": 11.4, "highest_NQR_line_MHz": 1.89}, "Ge4": {"Vzz_1e21_V_per_m2": -2.25, "asymmetry": 0.25, "Vzz_axis": "at 27° to its shortest bond (to P)", "isotope": "73Ge", "quadrupole_coupling_size_MHz": 10.7, "highest_NQR_line_MHz": 1.77}, "Ge5": {"Vzz_1e21_V_per_m2": -2.25, "asymmetry": 0.1, "Vzz_axis": "at 76° to its shortest bond (to P)", "isotope": "73Ge", "quadrupole_coupling_size_MHz": 10.6, "highest_NQR_line_MHz": 1.77}, "Ge6": {"Vzz_1e21_V_per_m2": -2.4, "asymmetry": 0.2, "Vzz_axis": "at 26° to its shortest bond (to P)", "isotope": "73Ge", "quadrupole_coupling_size_MHz": 11.4, "highest_NQR_line_MHz": 1.89}, "P1": {"Vzz_1e21_V_per_m2": -4.78, "asymmetry": 0.15}, "P2": {"Vzz_1e21_V_per_m2": -5.32, "asymmetry": 0.11}, "P3": {"Vzz_1e21_V_per_m2": -4.92, "asymmetry": 0.15}, "P4": {"Vzz_1e21_V_per_m2": -4.22, "asymmetry": 0.17}, "P5": {"Vzz_1e21_V_per_m2": -5.3, "asymmetry": 0.09}, "P6": {"Vzz_1e21_V_per_m2": -4.38, "asymmetry": 0.15}}}, "ground_state": {"method": "r²SCAN+rVV10", "program": "dft", "energy_above_hull_meV_per_atom": 0, "magnetic_order": "none"}, "notes_on_the_results": {"notes": ["By Löwdin's projections, Ge1's p orbital along the axis of Vzz holds 0.89 electrons, and the two across it 0.81 each on average; Ge2's p orbital along the axis of Vzz holds 0.89 electrons, and the two across it 0.81 each on average; Ge6's p orbital along the axis of Vzz holds 0.86 electrons, and the two across it 0.82 each on average. These counts move charge from anions to cations, so they compare only between sites with like neighbours, and to about 0.03 electron. In our tests an imbalance of under 0.2 electron followed the gradient poorly.", "The remaining notes are on the crystal's structure and ground state.", "At its size, the gap in r²SCAN+rVV10 is typically 20 to 40% too narrow, by our tests, and can be under half the real one."]}, "run_times": {"this_property": ["r²SCAN+rVV10 single point with electric field gradients (24 atoms, 80 k-points): 24 s on 16 vCPUs (Intel Xeon).", "r²SCAN+rVV10 single point (24 atoms, 80 k-points): 30 s on 16 vCPUs (AMD EPYC).", "Together these used 14 vCPU-minutes."]}}